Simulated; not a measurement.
{"formula": "Sc4Hf3Zr", "space_group": "C2/m", "property": "magnetic ground state among collinear orders", "method": {"name": "r²SCAN", "program": "dft", "known_error": "On metals with no moment on V to Ni or in an f shell in our tests, it told rightly whether a magnet has a net moment or is an antiferromagnet in 4 of 7, gave moments to 7 of 18 that have no magnetic order, and made weak magnets' moments several times too large. Its competing phases and elements may have used any of our builds. Put on one zero, their energies agreed within 0.13 meV per atom in nine of ten, but about one magnetic run in fifty ended in another state."}, "notes": ["The moments are spins alone, and a site's is that within a sphere whose radius is about 0.4 of its atom's shortest bond.", "A label such as Sc1 counts that element's sites, in the structure's order.", "The values with spin–orbit coupling rest on a further run, with no atom moved and the spins started along c. All the others leave it out.", "The polarisation is averaged over about 0.1 eV."], "caution": "Some of these results are doubtful; see the notes after them.", "values": {"magnetic_order": "ferromagnetic", "kind_of_order_is_decided_in_this_method": false, "net_moment_μB_per_formula_unit": 1.18, "magnetisation_T": 0.073, "site_moments_μB": {"Sc1": 0.12, "Sc2": 0.11, "Hf1": 0.11, "Hf2": 0.05}, "spin_polarisation_at_fermi_level_percent": 1, "with_spin_orbit": {"net_spin_moment_μB_per_formula_unit": 0.99}, "without_it_on_the_same_k_points": {"net_spin_moment_μB_per_formula_unit": 1.11}, "list_of_orders": [{"order": "parallel spins", "energy_meV_per_magnetic_atom": 0}, {"order": "no moments", "energy_meV_per_magnetic_atom": 1.8}]}, "structure": {"cell": {"a": 21.473, "b": 3.223, "c": 5.595, "beta": 105.06}, "sites": [["Sc", "4i", 0.1258, 0, 0.7934], ["Sc", "4i", 0.375, 0, 0.7085], ["Hf", "2a", 0, 0, 0], ["Hf", "4i", 0.2494, 0, 0.2441], ["Zr", "2d", 0, 0.5, 0.5]], "relaxed_in": "r²SCAN", "starting_structure": "a calculated one from the Alexandria database"}, "ground_state": {"method": "r²SCAN", "program": "dft", "energy_above_hull_meV_per_atom": 74}, "notes_on_the_results": {"notes": ["By their coarse meshes of k-points, the list's energies can be several meV off.", "The magnetic order is undecided, since the lowest states are too close to rank with confidence. One of them has no moments, and the values are for another. DFT often gives a metal weak moments that the real one lacks, so this one's may not be real.", "This is the lowest state found from 11 collinear starts. The list's distances and energies, per magnetic atom, are from rougher runs with fewer k-points, on the structure relaxed from parallel spins. With the two compared states relaxed and with the full k-points, the best other state lies 2.0 meV per magnetic atom higher. The atoms that count as magnetic here are all of the Sc and 1/3 of the Hf."]}}